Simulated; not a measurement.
{"formula": "Ba3P3O10Cl", "space_group": "Pca2_1", "property": "relaxed structure and ground state", "method": {"name": "PBEsol", "program": "VASP 6.6.1", "in_general": "The crystal is relaxed with density functional theory in VASP, a plane-wave PAW code, using PBEsol, a GGA functional, with spin. DFT starts from a learned potential's guess (PET-MAD or PET-OMat) where that lies near the starting structure, and from the starting structure too where the guess goes far. A few collinear magnetic orders are tried wherever a moment survives, and the relaxation keeps the starting symmetry unless such an order lowers it. All this is at 0 K, for perfectly ordered crystals, without zero-point energy, spin–orbit coupling, a Hubbard U or long-range dispersion forces. VASP gives the energies, forces and stresses, and our own optimiser moves the atoms and the cell, with the stress corrected for the finite cutoff."}, "structure": {"cell": {"a": 14.188, "b": 5.553, "c": 14.161}, "sites": [["Ba", "4a", 0.0576, 0.0112, 0], ["Ba", "4a", 0.1838, 0.4997, 0.4273], ["Ba", "4a", 0.2041, 0.9989, 0.714], ["P", "4a", 0.0345, 0.5007, 0.6536], ["P", "4a", 0.0841, 0.5136, 0.8618], ["P", "4a", 0.1785, 0.49, 0.1317], ["O", "4a", 0.0079, 0.5181, 0.9373], ["O", "4a", 0.0251, 0.542, 0.7643], ["O", "4a", 0.0495, 0.238, 0.6319], ["O", "4a", 0.0675, 0.4046, 0.1243], ["O", "4a", 0.1017, 0.6793, 0.6096], ["O", "4a", 0.1387, 0.2767, 0.8591], ["O", "4a", 0.1492, 0.7332, 0.8673], ["O", "4a", 0.1848, 0.7403, 0.088], ["O", "4a", 0.2094, 0.4809, 0.2342], ["O", "4a", 0.2226, 0.2899, 0.0717], ["Cl", "4a", 0.1214, 0.9964, 0.3631]], "relaxed_in": "PBEsol", "starting_structure": "a measured one from the Crystallography Open Database", "before_relaxation": {"space_group": "Pca2_1", "cell": {"a": 14.277, "b": 5.597, "c": 14.159}, "sites": [["Ba", "4a", 0.0577, 0.0127, 0], ["Ba", "4a", 0.1829, 0.4991, 0.4269], ["Ba", "4a", 0.2027, 0.9973, 0.7132], ["P", "4a", 0.0349, 0.5034, 0.6515], ["P", "4a", 0.0852, 0.5137, 0.8594], ["P", "4a", 0.1774, 0.4913, 0.1316], ["O", "4a", 0.0082, 0.5182, 0.9326], ["O", "4a", 0.0298, 0.5447, 0.7604], ["O", "4a", 0.0508, 0.2467, 0.6299], ["O", "4a", 0.0676, 0.4099, 0.1254], ["O", "4a", 0.098, 0.6797, 0.605], ["O", "4a", 0.1385, 0.2804, 0.8571], ["O", "4a", 0.1481, 0.7301, 0.8671], ["O", "4a", 0.1841, 0.7352, 0.0879], ["O", "4a", 0.208, 0.4827, 0.2329], ["O", "4a", 0.2205, 0.2921, 0.0728], ["Cl", "4a", 0.1205, 0.9963, 0.3612]]}}, "values": {"volume_Å3_per_atom": 16.41, "density_g_per_cm3": 4.17, "formation_energy_eV_per_atom": -2.785, "band_gap_eV": 5.36, "least_direct_gap_eV": 5.36, "magnetic_order": "none"}, "measured": ["Measured at an unlisted temperature: a = 14.277 Å, b = 5.597 Å and c = 14.159 Å (Yu et al., Journal of the American Chemical Society, 2013; COD 4120694). The relaxed volume is 1.4% smaller. In the measured cell, the relaxed fractional coordinates put every atom within 0.08 Å of its measured place."], "notes_on_the_results": {"notes": ["Relaxed Ba₃P₃O₁₀Cl: space group Pca2_1, 68 atoms in the primitive cell, 16.41 Å³ per atom, 4.17 g/cm³", "Neighbours: Ba1 has 9 O at 2.66 to 3.24 Å and 1 Cl at 3.19 Å [1 more O at 3.80 Å]. Ba2 has 7 O at 2.70 to 3.23 Å and 2 Cl at 3.04 and 3.07 Å [2 more O at 3.76 Å]. Ba3 has 8 O at 2.73 to 3.14 Å and 1 Cl at 3.25 Å [1 more O at 3.66 Å]. P1, P2 and P3 have 4 O at 1.51 to 1.65 Å. O1, O5, O6, O9 and O10 have 1 P at 1.51 to 1.53 Å and 3 Ba at 2.70 to 3.24 Å. O2 has 2 P at 1.59 and 1.62 Å (141° apart). O3 has 1 P at 1.51 Å and 2 Ba at 2.78 and 2.81 Å. O4 has 2 P at 1.59 and 1.65 Å (139° apart) and 1 Ba at 2.81 Å. O7 has 1 P at 1.53 Å and 3 Ba (1 at 2.74, 1 at 2.76 and 1 at 2.83 Å). O8 has 1 P at 1.52 Å and 3 Ba (1 at 2.66, 1 at 2.78 and 1 at 3.23 Å). Cl has 4 Ba at 3.04 to 3.25 Å. The shortest Ba–P distance is 3.40 Å.", "Formation energy: −2.785 eV per atom, from bcc Ba (space group Im-3m), black P (space group Cmce; measured enthalpies usually start from red P or else from white P, which lies higher), O₂ molecules and Cl₂ molecules.", "Magnetism: no moments survive from a start with parallel spins.", "Band gap (PBEsol): 5.36 eV, direct, at Γ."]}, "run_times": {"this_calculation": ["The learned potential PET-MAD, first guess at the structure, which DFT may not use (68 atoms): 23 s on 4 vCPUs (Intel Xeon).", "VASP, PBEsol single point, 2 runs (68 atoms): 5.8 min (4 k-points, spin-polarised, light settings) and 15 min (24 k-points) on 32 vCPUs.", "The learned potential PET-OMat, finite-difference Hessian to precondition DFT's relaxation (68 atoms): 26 s on 4 vCPUs (AMD EPYC).", "VASP, PBEsol relaxation (68 atoms, 4 k-points, 5 steps): 24 min on 32 vCPUs (Intel Xeon).", "VASP, PBEsol single point with band energies (68 atoms, 8 k-points, bands at 23 k-points): 22 min on 32 vCPUs (Intel Xeon).", "Together these used 36 vCPU-hours."]}}